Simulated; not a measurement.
{"formula": "K3Sc3TcO8", "space_group": "R-3m", "property": "magnetic ground state among collinear orders", "method": {"name": "r²SCAN", "program": "dft", "known_error": "On insulators without a U in our tests, it told rightly whether a magnet has a net moment or is an antiferromagnet in 124 of 135, missed measured ordered moments by 0.4 μB on average, and gave an order to 9 of 22 that really have none. Its competing phases and elements may have used any of our builds. Put on one zero, their energies agreed within 0.13 meV per atom in nine of ten, but about one magnetic run in fifty ended in another state."}, "notes": ["The moments are spins alone, and a site's is that within a sphere whose radius is about 0.4 of its atom's shortest bond. That holds only a third to three quarters of a 4d or 5d ion's spin.", "A label such as O2 counts that element's sites, in the structure's order.", "The nearest spins form triangles, whose three spins can't all be opposed. So a non-collinear order, which this search leaves out, may be lower."], "caution": "Some of these results are doubtful; see the notes after them.", "structure": {"cell": {"a": 6.327, "c": 18.515}, "sites": [["K", "9d", 0.5, 0, 0.5], ["Sc", "9e", 0.5, 0, 0], ["Tc", "3a", 0, 0, 0], ["O", "6c", 0, 0, 0.2757], ["O", "18h", 0.1606, 0.8394, 0.057]], "relaxed_in": "r²SCAN", "starting_structure": "a calculated one from the Alexandria database"}, "values": {"magnetic_order": "antiferromagnetic", "kind_of_order_is_decided_in_this_method": true, "net_moment_μB_per_formula_unit": 0.0, "site_moments_μB": {"Tc": [1.75, -1.75], "O2": [0.07, -0.07]}, "list_of_orders": [{"order": "the ground state's order (spins opposed in 2/3 of the Tc–Tc pairs at 6.33 Å and 2/3 at 7.17 Å)", "energy_meV_per_magnetic_atom": -6.8}, {"order": "spins opposed in 2/3 of the Tc–Tc pairs at 6.33 Å and 1/3 at 7.17 Å", "energy_meV_per_magnetic_atom": -6.6}, {"order": "spins opposed in none of the Tc–Tc pairs at 6.33 Å and all at 7.17 Å", "energy_meV_per_magnetic_atom": -0.5}, {"order": "parallel spins", "energy_meV_per_magnetic_atom": 0}]}, "ground_state": {"method": "r²SCAN", "program": "dft", "energy_above_hull_meV_per_atom": 0}, "notes_on_the_results": {"notes": ["By their coarse meshes of k-points, the list's energies can be several meV off.", "Spins are opposed in 2/3 of the Tc–Tc pairs at 6.33 Å and in 2/3 at 7.17 Å. The spins form alternating (012) layers, 4.7 Å apart. With its spins parallel, the net moment is 3.00 μB per formula unit, which counts the spin outside the spheres too.", "This is the lowest state found from five collinear starts. The list's distances and energies, per Tc, are from rougher runs with fewer k-points, on the structure relaxed from parallel spins. With the full k-points, and relaxed only where that promised a gain, this state lies 6.7 meV per Tc below parallel spins. Relaxing this order promised next to no gain, so its structure is the one to which the parallel start relaxed. The list leaves out the state without moments, which lies at +1650.", "Without a U, the gap in r²SCAN of a compound with moments on an open d shell can be several times too narrow."]}}